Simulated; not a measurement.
{"formula": "ScIr2Ga", "space_group": "P4/mmm", "property": "electric field gradients and quadrupole couplings", "method": {"name": "r²SCAN", "program": "dft", "known_error": "These runs use's own PAW data, which differ from the ground state's."}, "notes": ["The gradients are for atoms at rest. Vzz is the tensor's principal value of largest size. A coupling is the size of eQVzz/h, for the isotope's tabulated quadrupole moment Q (Stone, IAEA, INDC(NDS)-0833, 2021).", "Spin–orbit coupling is left out, which can move the gradients at and beside Ir. In our tests it moved some heavy elements' by next to nothing, and Bi's in Bi₂Se₃ by over half."], "caution": "Some of these results are doubtful; see the notes after them.", "structure": {"cell": {"a": 3.149, "c": 6.106}, "sites": [["Sc", "1a", 0, 0, 0], ["Ir", "2h", 0.5, 0.5, 0.2646], ["Ga", "1b", 0, 0, 0.5]], "relaxed_in": "r²SCAN", "starting_structure": "a calculated one from the Open Quantum Materials Database"}, "values": {"sites": {"Sc": {"Vzz_1e21_V_per_m2": 1.78, "asymmetry": 0.0, "isotope": "45Sc", "quadrupole_coupling_size_MHz": 9.48, "highest_NQR_line_MHz": 2.03}, "Ir": {"Vzz_1e21_V_per_m2": -14.6, "asymmetry": 0.0, "Vzz_axis": "along c (towards a neighbouring Ir)", "isotope": "191Ir", "quadrupole_coupling_size_MHz": 288, "highest_NQR_line_MHz": 144}, "Ga": {"Vzz_1e21_V_per_m2": -3.08, "asymmetry": 0.0, "isotope": "69Ga", "quadrupole_coupling_size_MHz": 12.7, "highest_NQR_line_MHz": 6.37}}}, "ground_state": {"method": "r²SCAN", "program": "dft", "energy_above_hull_meV_per_atom": 53, "magnetic_order": "none"}, "notes_on_the_results": {"notes": ["By Löwdin's projections in the DFT code, Ir's d orbitals hold 8.11 electrons, and dxy + dx²−y² − (dxz + dyz)/2 − dz² is −0.03, with z along the axis of Vzz. These counts move charge from anions to cations, so they compare only between sites with like neighbours, and to about 0.03 electron. A positive imbalance makes Vzz more positive, but uneven p orbitals, which aren't counted, often outweigh it.", "The gradient at Ir is less sure than the known error says.", "At Sc and Ga, a coarser mesh of k-points may change the gradient by up to a quarter, or by 0.04 × 10²¹ V/m² where it is small.", "The remaining notes are on the crystal's structure and ground state.", "The crystal lies 53 meV per atom above another structure of this formula, one from the Materials Project in space group Fm-3m."]}, "run_times": {"this_property": ["r²SCAN single point with electric field gradients (4 atoms, 16,250 k-points): 1.8 min on 4 vCPUs (Intel Xeon).", "r²SCAN single point with electric field gradients on a coarser k-mesh as a check (4 atoms, 6,498 k-points): 22 s on 4 vCPUs (Intel Xeon).", "r²SCAN single point (4 atoms, 3,388 k-points): 27 s on 4 vCPUs (Intel Xeon).", "Together these used 10 vCPU-minutes."]}}